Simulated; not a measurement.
{"formula": "MnSnOCl2", "space_group": "Cmcm", "property": "effective masses", "method": {"name": "r²SCAN+U+rVV10 without spin–orbit coupling or phonons, as the bare bands' conductivity masses, averaged over each edge's carriers at 300 K", "program": "The DFT code and BoltzTraP2 26.3.1", "known_error": "We have no test on magnets, whose masses depend strongly on the functional and the U."}, "notes": ["The layers lie in the ac plane.", "A carrier's mass is the harmonic mean over directions.", "The distance to the next band is the least at one k-point, among the states within 0.1 eV of the edge.", "The masses are averaged over magnetic domains.", "Spin–orbit coupling on its heavy atoms can change the masses markedly.", "The moments are held in their order, which a real crystal may have lost at 300 K. Another order, even of nearly the same energy, can halve or double a heavy mass.", "These masses can depend strongly on the U, and with the same U two codes differed by a quarter in one of our tests. Real carriers in such a crystal may hop as small polarons, which are left out.", "The remaining notes are on the crystal's structure and ground state.", "In our tests on five chlorides and bromides, the gap in r²SCAN with a U was up to 1.5 eV too narrow.", "r²SCAN+U+rVV10 can choose the wrong magnetic order, or give one to a crystal that really has none."], "values": {"electron_mass_mₑ": 0.74, "electron_masses_by_direction_mₑ": {"along a": 0.4, "along c": 0.92, "along b": 2.3}, "electron_mass_within_layers_mₑ": 0.56, "electron_density_of_states_mass_mₑ": 1.0, "effective_density_of_conduction_states_at_300_K_per_cm3": 2.7e+19, "distance_to_the_next_conduction_band_of_its_spin_eV": 0.05, "hole_mass_mₑ": 1.8, "hole_masses_by_direction_mₑ": {"along c": 1.1, "along b": 2.3, "along a": 3.8}, "hole_mass_within_layers_mₑ": 1.6, "hole_density_of_states_mass_mₑ": 5.3, "effective_density_of_valence_states_at_300_K_per_cm3": 3.1e+20, "distance_to_the_next_valence_band_of_its_spin_eV": 0.0}, "structure": {"cell": {"a": 3.485, "b": 13.85, "c": 8.502}, "sites": [["Mn", "4a", 0, 0, 0], ["Sn", "4c", 0, 0.336, 0.25], ["O", "4c", 0, 0.9335, 0.25], ["Cl", "8f", 0, 0.3774, 0.5649]], "relaxed_in": "r²SCAN+U+rVV10 (U = 1.7 eV on Mn)", "starting_structure": "a calculated one from the Alexandria database"}, "ground_state": {"method": "r²SCAN+U+rVV10", "program": "dft", "energy_above_hull_meV_per_atom": 110, "magnetic_order": "antiferromagnetic"}, "notes_on_the_results": {"notes": ["Two bands of one spin meet at the valence top, to within 5 meV.", "The magnetic cell is twice as large as the crystal's primitive cell. That folds the bands, so the next band can be the same one, brought from another wavevector."]}, "run_times": {"this_property": ["r²SCAN+U+rVV10 single point with band energies, 7 runs (20 atoms, 120 k-points, spin-polarised): from 24 s (bands at 1 k-point) to 3.1 min (bands at 320 k-points) on 16 vCPUs, summing to 9.1 min.", "BoltzTraP2, band interpolation and Boltzmann transport (20 atoms, 14 bands, 643 irreducible k-points): 27 s on 4 vCPUs (AMD EPYC).", "Together these used 2.5 vCPU-hours."]}}